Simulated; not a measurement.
{"formula": "BaPdZn2", "space_group": "Cmcm", "property": "optical response and colour of a metal", "method": {"name": "r²SCAN", "program": "dft", "known_error": "In our tests on 21 metals, its reflectance near 633 nm missed the measured one by 4 percentage points in the median, but by 19 to 28 in copper, TiN and AuAl₂, and in an earlier test by 38 in VN."}, "notes": ["The spectrum is that of independent particles, without local fields or spin–orbit coupling. The free electrons' damping isn't calculated, but taken as 0.1 eV. The transitions between bands are smeared by 0.1 eV, and their lifetimes, which would smooth peaks and dips, are left out.", "A reflectance is a flat surface's at normal incidence, and the colour is that of its mirror reflection in daylight. They and ε are means over polarisations. The film is free-standing and has that mean ε, and the sunlight is AM1.5G. The sphere is far smaller than the wavelength, and a value for a range is a mean over photon energy.", "The lowest plasmon is taken as the first energy at which ε₁ rises through zero with an ε₂ under 2, or under 5 if that zero is sharp. The strongest peak of energy loss can lie far higher."], "values": {"unscreened_plasma_energy_of_free_electrons_eV": 4.23, "least_unscreened_plasma_energy_over_polarisations_eV": 2.89, "polarisation_of_plasmon_and_onset": "along a", "lowest_plasmon_eV": 6.64, "interband_onset_eV": null, "reflectance_percent": {"450 nm": 45, "550 nm": 57, "633 nm": 61, "650 nm": 62}, "permittivity_at_633_nm": {"ε1": -7.9, "ε2": 12}, "interband_ε2": {"0.5 eV": 54, "0.75 eV": 43, "1 eV": 26, "1.25 eV": 25, "1.5 eV": 21, "2 eV": 11, "3 eV": 7.5, "5 eV": 3.3}, "plasmonic_quality_−ε1/ε2_at_633_nm": 0.67, "colour_CIELAB": {"L*": 80, "a*": -2, "b*": 10, "C*": 11}, "sunlight_absorbed_by_an_opaque_piece_percent": 38, "daylight_through_a_10_nm_film_percent": 39, "width_of_hyperbolic_range_eV": 0.0, "absorption_of_a_small_sphere_in_water_um2_per_um3": {"400 to 700 nm": 28, "700 to 1350 nm": 5.8}, "mean_interband_ε2_from_800_to_2500_nm": 32}, "structure": {"cell": {"a": 4.208, "b": 11.588, "c": 7.7}, "sites": [["Ba", "4c", 0, 0.0484, 0.25], ["Pd", "4c", 0, 0.7818, 0.25], ["Zn", "8f", 0, 0.3135, 0.0595]], "relaxed_in": "r²SCAN", "starting_structure": "a calculated one from the Open Quantum Materials Database"}, "ground_state": {"method": "r²SCAN", "program": "dft", "energy_above_hull_meV_per_atom": 0, "magnetic_order": "none"}, "notes_on_the_results": {"notes": ["The free electrons' plasma energy is 4.23 eV (5.1 along a, 2.9 along b and 4.4 along c). The plasmon is given for light polarised along a, where the crystal conducts best. With the transitions between bands, the lowest plasmon lies at 6.64 eV, where that polarisation's ε₁ rises through zero and ε₂, with the free electrons' part, is 2.0. By axis, the lowest plasmons are: 6.64 eV along a, none under 8 eV (a zero at 2.69 eV is too damped) along b and none under 8 eV along c.", "For light polarised along a, the ε₂ of the transitions between bands is already over 1 at 0.3 eV, the lowest energy that is looked at, so no onset is given. A clear window, in which it stays under 1 just above the plasmon, is looked for only where the plasmon lies under 5 eV.", "At 633 nm, by axis, ε is −15 + 14i along a, −2.5 + 12i along b and −6.3 + 9.2i along c. Depending on the polarisation, it reflects 73% along a, 50% along b and 59% along c, a contrast of 23 points.", "Between 0.5 and 5 eV, a small sphere of it in water absorbs with its most prominent peak at 4.93 eV, where its cross-section for each volume is 123 μm² per μm³ and ε is −2.1 + 2.9i for the polarisation that absorbs most. The sphere's plasmon needs ε₁ near −3.5 and a small ε₂.", "From 6.65 eV to 8 eV, the highest that is looked at, ε₁ is negative for one polarisation and positive for another, and that is the widest of several such stretches. But to count as hyperbolic it has to be larger in size than ε₂ in both, and no such range is 0.05 eV wide. Within that stretch it comes nearest at 6.92 eV, where ε is 0.32 + 2.0i along a, −0.43 + 3.1i along b and −0.32 + 2.1i along c."]}, "run_times": {"this_property": ["r²SCAN single point with independent-particle optics (8 atoms, 320 k-points, 80-point k-mesh for the optics, 127 bands, k·p interpolation between the k-points): 85 s on 4 vCPUs (AMD EPYC)."]}}